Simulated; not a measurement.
{"formula": "Mg3Ag3Ga2", "space_group": "P-62m", "property": "orbital make-up of the electronic states", "method": {"name": "r²SCAN, with Löwdin's projections of the states", "program": "our DFT code", "known_error": "In our tests on 61 crystals, our DFT code and VASP agreed within 0.05 eV on a centre and 1 point on a share nine times in ten, but another choice of orbitals often changes a share by 10 to 60% of itself, and typically moves a centre by 0.1 eV, or by 0.3 for an early metal's d and 0.7 for a metal's p."}, "notes": ["Our DFT code projects the states on free atoms' orbitals, made orthogonal by Löwdin's method, and our own script averages over energy, so counts and shares are approximate.", "A shell's centre is the mean energy of the middle 80% of its filled states, over all its element's atoms, and its marks are the means around their 10% and 90% points. Its count includes its share of the bonds, so a formally empty shell has one too.", "Energies are from the Fermi level, and states are counted down to −12 eV, or −17 for Ga 4s and Ga 4p. A shell may have gaps between its marks, so its centre is a mean and needn't be a level. Weight in a distant band can pull a mark far out, and the centre too.", "Densities of states are of both spins, and are converged to about 5%, except beside narrow peaks and in dips. Those at the Fermi level are averaged over about 0.1 eV, so beside a steep edge they take in its tail.", "The rest of the states lies in shells that aren't named, such as most elements' outer s, or in no orbital, as between the atoms. Most metals' empty p shells aren't projected on, so their neighbours' counts and shares take in part of that weight."], "structure": {"cell": {"a": 7.095, "c": 3.353}, "sites": [["Mg", "3f", 0.3809, 0, 0], ["Ag", "3g", 0.7599, 0, 0.5], ["Ga", "2d", "1/3", "2/3", 0.5]], "relaxed_in": "r²SCAN", "starting_structure": "a calculated one from the Alexandria database"}, "values": {"filled_shells": {"Ag 4d": {"electrons_per_atom": 9.8, "centre_eV": -5.23, "lower_mark_eV": -5.9, "upper_mark_eV": -4.3}, "Ga 4s": {"electrons_per_atom": 1.6, "centre_eV": -6.44, "lower_mark_eV": -8.9, "upper_mark_eV": -1.8}, "Ga 4p": {"electrons_per_atom": 3.2, "centre_eV": -2.89, "lower_mark_eV": -6.4, "upper_mark_eV": -0.6}}, "states_at_the_fermi_level_per_eV_per_atom": 0.23, "mean_states_per_eV_per_atom_in_ranges_from_the_fermi_level": {"−1.5 to 0 eV": 0.3, "−0.3 to 0 eV": 0.27, "0 to 0.3 eV": 0.18, "0 to 1.5 eV": 0.28}, "shares_at_the_fermi_level_percent": {"Ga 4p": 50, "Ga 4s": 7, "Ag 4d": 5, "the rest": 38}, "states_at_the_fermi_level_per_eV_per_atom_of_its_element": {"Ag 4d": 0.031, "Ga 4s": 0.064, "Ga 4p": 0.47}}, "ground_state": {"method": "r²SCAN", "program": "our DFT code", "energy_above_hull_meV_per_atom": 62, "magnetic_order": "none"}, "notes_on_the_results": {"notes": ["Within 1.5 eV of the Fermi level the density of states, per eV and atom and averaged over about 0.1 eV, is highest (0.41) at the upper end of that range. Within 1.5 eV of the Fermi level it is lowest (0.17) at +0.20 eV."]}, "run_times": {"this_property": ["Our DFT code, r²SCAN single point with density of states (8 atoms, 396 k-points, 2,420-point k-mesh for the density of states): 69 s on 4 vCPUs (AMD EPYC)."]}}